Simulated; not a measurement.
{"formula": "GaAlO3", "space_group": "C2/m", "property": "point defect", "of": {"defect": "interstitial H"}, "method": {"name": "HSE06 supercell at one k-point, with the atoms relaxed from where r²SCAN left them after a search in PBEsol, and corrected for its size, with r²SCAN's changes of energy in a larger supercell of 190 atoms", "program": "VASP 6.6.1, with our DFT code for the band gap and the permittivities, and pydefect 0.10.1 for the correction", "known_error": "Hydrogen's levels were 0.09 eV from measured ones on average in eight semiconductors, though in wide gaps it came out deep where a shallow state is also seen; those tests had no larger supercell and no relaxation in the hybrid."}, "notes": ["Charges from +1 to −1 were calculated, in a supercell of 100 atoms whose images lie 10.3 Å apart. There, at one mean-value k-point, away from Γ, VASP relaxed 24 defect structures with PBEsol, and then, with r²SCAN, the best at each charge that the defect held. A relaxation stops, often at its first step in the second functional, once it is predicted to gain under 4 meV more in the first or 8 meV in the second, and that gain is counted. One that runs out of steps may have up to 50 meV left. The size correction (after Kumagai and Oba) uses a static permittivity of 8.4 to 11.1 by axis.", "Only its likeliest places were calculated, so a lower one may have been missed. Only the nearest neighbours are listed, so longer bonds may be left out.", "The remaining notes are on the crystal's structure and ground state.", "The gap in r²SCAN is typically 20 to 30% too narrow, by our tests."], "caution": "Some of these results are doubtful; see the notes after them.", "values": {"host_band_gap_eV": 5.19, "stable_charges": null, "transition_levels": [{"charges": "+1/-1", "above_valence_band_eV": null, "below_conduction_band_eV": null}]}, "structure": {"cell": {"a": 12.003, "b": 2.954, "c": 5.724, "beta": 104.26}, "sites": [["Ga", "4i", 0.0915, 0, 0.2969], ["Al", "4i", 0.3399, 0, 0.1816], ["O", "4i", 0.1651, 0, 0.6174], ["O", "4i", 0.1751, 0, 0.0611], ["O", "4i", 0.4988, 0, 0.2409]], "relaxed_in": "r²SCAN", "starting_structure": "an ordered model of a disordered alloy, made by putting other elements into a structure from the Materials Project or the Crystallography Open Database and relaxing it with the learned potential PET-OMat"}, "ground_state": {"method": "r²SCAN", "program": "our DFT code", "energy_above_hull_meV_per_atom": 2, "magnetic_order": "none"}, "notes_on_the_results": {"notes": ["VASP then relaxed the perfect cell and two of the defect's structures in HSE06, on the same lattice. The perfect cell's atoms moved by up to 0.01 Å, which gained 0.04 eV, and the defect's structures were given the same moves beforehand. The valence-band top is the perfect cell's highest level, moved by r²SCAN's step from its k-point to the true top. The gap of 5.19 eV is HSE06's by our DFT code on r²SCAN's structure, plus the 0.05 eV by which relaxing widened it at the cell's k-point.", "With r²SCAN, VASP also relaxed the states that are stable or nearly so in a larger supercell, of 190 atoms whose images lie 13.1 Å apart, and corrected them likewise. That changed their energies by −0.02 eV at +1 and +0.01 eV at −1. HSE06 wasn't run in that cell, and its energies at those charges are given the same changes.", "As the Fermi level rises through the gap, the defect's charge seems to go from +1 to −1. (+1/−1) isn't settled: at a charge of 0, the search for a trapped electron found only one that has at most a quarter of its orbital on any one atom, and whose depth this method can't give. Such a carrier can still be a small polaron that one atom shares with its neighbours. By r²SCAN or r²SCAN+rVV10, with the self-interaction taken out, most that we examined had over two thirds of their orbital on seven atoms. Whatever that state's energy, the charges +1 and −1 cross 4.29 eV above the valence-band top and 0.90 eV below the conduction-band bottom, so the donor level is at least that deep. The charge of −1 may not be stable at all, since the state at a charge of 0 may lie lower.", "Counting from the valence-band top, the study from r²SCAN's energies, in HSE06's gap of 5.14 eV on r²SCAN's structure, has (+1/−1) unsettled at 4.22 eV.", "At a charge of +1, it has 2 O at 1.10 to 1.31 Å. At a charge of −1, it has 2 Ga at 1.65 Å.", "The defect's own relaxation in HSE06 gained 0.01 eV at +1 and 0.02 eV at −1.", "From H₂ gas at 1000 K and 1 bar, whatever else that would form, H⁺ costs −1.99 eV with the Fermi level at the valence-band top.", "HSE06 often makes so wide a gap too narrow, by a few tenths of an eV or, in the widest, by over 2 eV, so levels may lie further from one edge or both than is given, and one just inside the true gap may be missed."]}, "run_times": {"this_property": ["Our DFT code, r²SCAN single point (10 atoms, 96 k-points): 6 s on 4 vCPUs (AMD EPYC).", "Our DFT code, HSE06 single point with band energies (10 atoms, 80 k-points, bands at 3 k-points): 32 s on 16 vCPUs (AMD EPYC).", "Our DFT code, r²SCAN single point with band energies (10 atoms, 200 k-points, bands at 4 k-points): 9 s on 4 vCPUs (AMD EPYC).", "Our DFT code, r²SCAN DFPT Γ-point phonons, permittivity and Born charges with their ground state (10 atoms, 96 k-points, further k-points of its own for the field's response): 14 s on 16 vCPUs (AMD EPYC).", "pydefect, finite-size charge corrections, 30 runs: 1 to 5 s each on 4 vCPUs, summing to 80 s.", "Its runs, timed or not, include those on the perfect crystal, and the semilocal search for the defect's structures."]}}